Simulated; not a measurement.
{"formula": "BaGd2Si2S8", "space_group": "Cc", "property": "electric field gradients and quadrupole couplings", "method": {"name": "r²SCAN", "program": "dft", "known_error": "In our tests on 74 crystals, none a known magnet or with a U, 83 quadrupole couplings lay typically 10% from the measured ones, but small ones can be far off, and in four salts with nearly degenerate d orbitals Fe's Mössbauer splittings were mostly 1.6 to 3 times too large."}, "notes": ["The gradients are for atoms at rest. Vzz is the tensor's principal value of largest size. A coupling is the size of eQVzz/h, for the isotope's tabulated quadrupole moment Q (Stone, IAEA, INDC(NDS)-0833, 2021). A site's number counts its element's sites in the structure's order.", "Spin–orbit coupling is left out, which can move the gradients at and beside Gd. In our tests it moved some heavy elements' by next to nothing, and Bi's in Bi₂Se₃ by over half.", "The gradient at Gd1 and Gd2 is less sure than the known error says: in our tests on three metals, Gd's was 0.4 to 1.6 times the measured one.", "The gradients are those of the magnetic state, whose order, uneven filling of the orbitals or slight distortion can give a site a gradient or an asymmetry that the structure's symmetry forbids. Where it makes a site's atoms differ, the largest is given. An NQR line leaves out the hyperfine field of that order, which would split it.", "The remaining notes are on the crystal's structure and ground state.", "The gap in r²SCAN is typically 20 to 30% too narrow, by our tests.", "r²SCAN can choose the wrong magnetic order, or give one to a crystal that really has none."], "caution": "Some of these results are doubtful; see the notes after them.", "values": {"sites": {"Ba": {"Vzz_1e21_V_per_m2": 5.92, "asymmetry": 0.45, "isotope": "137Ba", "quadrupole_coupling_size_MHz": 33.8, "highest_NQR_line_MHz": 17.5}, "Gd1": {"Vzz_1e21_V_per_m2": -10.5, "asymmetry": 0.82, "isotope": "155Gd", "quadrupole_coupling_size_MHz": 324, "highest_NQR_line_MHz": 179}, "Gd2": {"Vzz_1e21_V_per_m2": -14.4, "asymmetry": 0.28, "isotope": "155Gd", "quadrupole_coupling_size_MHz": 443, "highest_NQR_line_MHz": 224}, "Si1": {"Vzz_1e21_V_per_m2": -1.87, "asymmetry": 0.54}, "Si2": {"Vzz_1e21_V_per_m2": 1.07, "asymmetry": 0.6}, "S1": {"Vzz_1e21_V_per_m2": 8.19, "asymmetry": 0.5, "Vzz_axis": "towards a neighbouring Si", "isotope": "33S", "quadrupole_coupling_size_MHz": 13.7, "highest_NQR_line_MHz": 7.15}, "S2": {"Vzz_1e21_V_per_m2": 9.28, "asymmetry": 0.17, "Vzz_axis": "towards a neighbouring Si", "isotope": "33S", "quadrupole_coupling_size_MHz": 15.6, "highest_NQR_line_MHz": 7.82}, "S3": {"Vzz_1e21_V_per_m2": 9.63, "asymmetry": 0.47, "Vzz_axis": "towards a neighbouring Si", "isotope": "33S", "quadrupole_coupling_size_MHz": 16.2, "highest_NQR_line_MHz": 8.38}, "S4": {"Vzz_1e21_V_per_m2": 8.62, "asymmetry": 0.23, "Vzz_axis": "towards a neighbouring Si", "isotope": "33S", "quadrupole_coupling_size_MHz": 14.5, "highest_NQR_line_MHz": 7.29}, "S5": {"Vzz_1e21_V_per_m2": 9.63, "asymmetry": 0.2, "Vzz_axis": "towards a neighbouring Si", "isotope": "33S", "quadrupole_coupling_size_MHz": 16.2, "highest_NQR_line_MHz": 8.13}, "S6": {"Vzz_1e21_V_per_m2": 9.94, "asymmetry": 0.55, "Vzz_axis": "towards a neighbouring Si", "isotope": "33S", "quadrupole_coupling_size_MHz": 16.7, "highest_NQR_line_MHz": 8.76}, "S7": {"Vzz_1e21_V_per_m2": 9.41, "asymmetry": 0.6, "Vzz_axis": "towards a neighbouring Si", "isotope": "33S", "quadrupole_coupling_size_MHz": 15.8, "highest_NQR_line_MHz": 8.36}, "S8": {"Vzz_1e21_V_per_m2": 8.02, "asymmetry": 0.49, "Vzz_axis": "towards a neighbouring Si", "isotope": "33S", "quadrupole_coupling_size_MHz": 13.5, "highest_NQR_line_MHz": 6.99}}}, "structure": {"cell": {"a": 15.348, "b": 9.261, "c": 10.259, "beta": 120.29}, "sites": [["Ba", "4a", 0, 0.0644, 0], ["Gd", "4a", 0.1678, 0.4025, 0.4998], ["Gd", "4a", 0.3225, 0.0694, 0.011], ["Si", "4a", 0.2403, 0.2687, 0.2313], ["Si", "4a", 0.4036, 0.2231, 0.7695], ["S", "4a", 0.1658, 0.2652, 0.9902], ["S", "4a", 0.1759, 0.1448, 0.34], ["S", "4a", 0.2295, 0.4832, 0.2932], ["S", "4a", 0.255, 0.1484, 0.7016], ["S", "4a", 0.3825, 0.1789, 0.3005], ["S", "4a", 0.3845, 0.4287, 0.6711], ["S", "4a", 0.4866, 0.094, 0.701], ["S", "4a", 0.4885, 0.2175, 0.0104]], "relaxed_in": "r²SCAN", "starting_structure": "a guess, made by putting other elements into another crystal's structure, and relaxing or resizing it with learned potentials"}, "ground_state": {"method": "r²SCAN", "program": "dft", "energy_above_hull_meV_per_atom": 0, "magnetic_order": "antiferromagnetic", "kind_of_order_is_decided_in_this_method": false}, "notes_on_the_results": {"notes": ["By Löwdin's projections, S3's p orbital along the axis of Vzz holds 1.38 electrons, and the two across it 1.66 each on average; S5's p orbital along the axis of Vzz holds 1.37 electrons, and the two across it 1.67 each on average; S6's p orbital along the axis of Vzz holds 1.38 electrons, and the two across it 1.67 each on average. These counts move charge from anions to cations, so they compare only between sites with like neighbours, and to about 0.03 electron. In our tests such counts followed large changes of a gradient, but not always those of about 10%.", "Where the asymmetry is near 1, Vzz's sign and axis say little.", "The remaining notes are on the crystal's structure and ground state.", "The magnetic order is undecided, since the lowest states are too close to rank with confidence."]}, "run_times": {"this_property": ["r²SCAN single point with electric field gradients (26 atoms, 60 k-points, spin-polarised): 92 s on 16 vCPUs (AMD EPYC).", "r²SCAN single point (26 atoms, 60 k-points, spin-polarised): 3.5 min on 16 vCPUs (Intel Xeon).", "Together these used 81 vCPU-minutes."]}}